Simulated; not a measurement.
{"step": "H in the O vacancy + H on a nearby anion → the vacancy + H₂, in a cell of charge +2", "site": "a vacancy of O", "place": "1.1 Å into the amorphous Al₂O₃ from interface 1, β-Ga₂O₃(-201) under amorphous Al₂O₃", "stack": "amorphous Al₂O₃ on β-Ga₂O₃(-201)", "series": ["the reactions of one O vacancy (at O253, a vacancy of O) in a stack of amorphous Al₂O₃ on β-Ga₂O₃(-201), by the reagent", "the step H in the O vacancy + H on a nearby anion → the vacancy + H₂, in a cell of charge +2, at the O vacancy of amorphous Al₂O₃ in a stack of amorphous Al₂O₃ on β-Ga₂O₃(-201), by its depth at interface 1, β-Ga₂O₃(-201) under amorphous Al₂O₃"], "model": "The clean cell has 270 atoms and is 10.6 × 10.6 Å in the plane. It repeats 14 Å of β-Ga₂O₃ and 11 Å of amorphous Al₂O₃, with no vacuum. The periodic stack has 14 Å of β-Ga₂O₃(-201), at its own lattice, and 11 Å of amorphous Al₂O₃, with two abrupt interfaces and no hydrogen. The glass was melted and quenched between the crystal's faces, with springs to keep the crystal whole, on the learned potential NEP89, and then annealed on the learned potential PET-MAD, while a restraint kept the layers from polarising along the normal. This one was chosen from 8 that r²SCAN relaxed, by their energies, gaps, built-in fields and odd coordinations. r²SCAN aged it by keeping whichever of 350 local disturbances lowered it, and relaxed its atoms and its period. It keeps a mean in-plane tension of 4 GPa, the interfaces' own included. It is one model of many possible local structures. The Al₂O₃ has partly ordered, following the crystal, with its O in five planes, so it is no true glass, though its band edges are taken as the glass's.", "method": "Plane-wave PAW DFT in our DFT code, with waves that fade out about a cutoff of 510 eV and end at 561, the one k-point (¼, ¼, ¼) and 0.01 eV of Gaussian smearing. A model of springs sketched routes for this step, with its possible partners and the sides from which they meet. A learned potential followed those, and proposed 4 routes. The meta-GGA r²SCAN took a single point at each one's top, and relaxed the ends of each, with all atoms free in a fixed lattice. It ran a climbing-image nudged elastic band of five inner images on 2 of them, and the one with about the lowest top is given, with a preference for the named bonds and for low ends. The screened hybrid HSE06 then relaxed that route's ends and band again. The values in the double range-separated hybrid HISS are single points on HSE06's structures. A charge's periodic images are removed by this study's own solution of Komsa and Pasquarello's model for layered dielectrics. A band edge is the bulk's in the same functional, lined up by the potential in its layer. Every functional's start, top and end were solved with a search for lower electronic states. This is one step at one site of one model, and another mechanism can be lower. The energies have no vibrations, tunnelling or temperature.", "known_errors": "Against 10 measured activation energies of H₂'s reaction with dangling bonds and of the H's loss, with zero-point terms, HSE06 was 0.35 eV off on average (16% of their size). That missed our marks, but beat predicting no change between like cases. The others' mean misses were: HISS 0.36 eV (17%), r²SCAN 0.39 eV (18%). At the Si and Ge of a channel, its barriers counted from H₂ in the gas were on average 0.33 eV too low (21%), and its energies to free an H atom 0.48 eV too high (18%). Some of the measured barriers count from H₂ dissolved in the oxide, which could move that first error by 0.1 eV (6%) either way. Those are all in Si, SiGe, SiC or SiO₂, and no other material's, passivant's or step's energy was checked. In 162 cases drawn at random, a wider search from another seed found a top over 0.1 eV lower in r²SCAN for 11, by up to 1.05 eV (65% of its barrier). In 124 cases, VASP's r²SCAN barrier on the same structures differed by 0.01 eV on average (0.9%).", "notes": ["In r²SCAN another route's start, with the reactants placed otherwise, lies 0.29 eV under this one's, so the barrier from there is that much higher.", "In r²SCAN another route's end, with the products placed otherwise, lies 0.06 eV under this one's, so the barrier from there is that much higher.", "The two paths differ in whether O136–Al161 changes, so some of the functionals' spread may come from that."], "conventions": "The reaction energy is the end's less the start's. Each is this route's own local minimum, with the reactants or the products side by side, and their lowest form can lie well under it. Atoms keep their numbers in the clean stack, but for added ones and the site's own H, which follow those, and z runs across the layers. Each near atom is given in one periodic image, so a bond may cross the cell's edge. An IAO charge is an atom's charge in our DFT code's intrinsic atomic orbitals. This thin cell's gap is wider than the bulk's, so it can hold a carrier on atoms that it would leave in a thick layer.", "bonds_in_HSE06": {"broken": ["O144–H272", "Al161–H271"], "formed": ["O136–Al161", "H271–H272"]}, "barrier_eV": {"HSE06": 0.48, "HISS": 0.51, "r²SCAN": 0.41}, "reverse_barrier_eV": {"HSE06": 0.26, "HISS": 0.26, "r²SCAN": 0.13}, "reaction_energy_eV": {"HSE06": 0.22, "HISS": 0.25, "r²SCAN": 0.28}, "agreement_of_the_functionals": {"spread_of_the_barrier": "0.10 eV, or 21% of HSE06's barrier", "all_give_the_reaction_energy_one_sign": true}, "paths": {"HSE06": {"distance_along_it_angstrom": [0.0, 0.11, 0.72, 1.13, 1.56, 1.85, 2.36], "uncorrected_energy_eV": [0.0, 0.01, 0.46, 0.37, 0.32, 0.31, 0.24], "lengths_angstrom": {"O136–Al161": [3.27, 3.26, 3.09, 2.94, 2.79, 2.57, 2.04], "O144–H272": [0.99, 1.0, 1.43, 1.83, 2.11, 2.25, 2.28], "Al153–H271": [3.16, 3.15, 3.09, 3.02, 2.97, 2.97, 2.97], "Al161–H271": [1.69, 1.69, 1.85, 1.99, 2.07, 2.18, 2.54], "Al181–H271": [2.07, 2.1, 2.27, 2.29, 2.36, 2.39, 2.29], "H271–H272": [1.51, 1.48, 0.89, 0.79, 0.77, 0.76, 0.76]}}, "r²SCAN": {"distance_along_it_angstrom": [0.0, 0.27, 0.53, 0.79, 1.1, 1.48, 1.79], "uncorrected_energy_eV": [0.0, 0.04, 0.24, 0.39, 0.33, 0.27, 0.26], "lengths_angstrom": {"O144–H272": [1.0, 1.02, 1.16, 1.45, 1.76, 2.04, 2.23], "Al153–H271": [3.14, 3.09, 3.07, 3.05, 3.0, 2.94, 2.92], "Al161–H271": [1.69, 1.69, 1.75, 1.85, 1.95, 2.05, 2.11], "Al181–H271": [2.06, 2.18, 2.25, 2.28, 2.3, 2.35, 2.4], "H271–H272": [1.5, 1.37, 1.1, 0.88, 0.79, 0.77, 0.77]}}}, "hydrogen's_vibrations_in_r²SCAN": {"moving_atoms_with_all_others_held": ["H271", "H272"], "harmonic_modes_per_cm": {"start": [796, 938, 1094, 1099, 1546, 2975], "top": ["74i", 634, 893, 1222, 1428, 2383], "end": [352, 409, 586, 737, 935, 4020]}, "zero_point_energy_to_add_eV": {"barrier": {"H": -0.117, "D": -0.083}, "reverse_barrier": {"H": -0.03, "D": -0.021}, "reaction_energy": {"H": -0.087, "D": -0.062}}}, "rates": {"about": "Estimates as (kT/h) exp(−barrier/kT), with any zero-point term above, and with no entropy or tunnelling. They are for atoms that already lie as at that end, so the supply of a reactant isn't in them. A barrier under 0.15 eV has none, nor has a path with no top between its ends, or an end that is held or that lies over a dip. The isotope ratio is from the harmonic partition functions of the modes above. An error of 0.1 eV is a factor of 18 at 125 °C, and of 6 at 400 °C.", "forward at 125 °C": {"log10_per_second": {"HSE06": 8.3, "HISS": 7.9, "r²SCAN": 9.2}, "spread_in_decades": 1.3, "rate_over_that_with_D_for_every_moving_H": 2.7}, "forward at 400 °C": {"log10_per_second": {"HSE06": 10.4, "HISS": 10.2, "r²SCAN": 11.0}, "spread_in_decades": 0.8, "rate_over_that_with_D_for_every_moving_H": 1.9}, "reverse at 125 °C": {"log10_per_second": {"HSE06": 10.0, "HISS": 10.0}, "spread_in_decades": 0.0, "rate_over_that_with_D_for_every_moving_H": 1.9}, "reverse at 400 °C": {"log10_per_second": {"HSE06": 11.4, "HISS": 11.4}, "spread_in_decades": 0.0, "rate_over_that_with_D_for_every_moving_H": 1.8}}, "electrons_in_HSE06": {"gap of β-Ga₂O₃, eV": 4.19, "start": {"iao_charges": {"H271": -0.27, "H272": 0.38, "Al161": 1.22, "Al153": 1.33, "Al181": 1.26, "O144": -0.64}}, "top": {"iao_charges": {"H271": -0.14, "H272": 0.23, "Al161": 1.31, "Al153": 1.33, "Al181": 1.29, "O144": -0.72}}, "end": {"iao_charges": {"H271": 0.03, "H272": 0.06, "Al161": 1.32, "Al153": 1.33, "Al181": 1.31, "O144": -0.76}}}, "ends_in_HSE06": {"start": [{"atom": "H271", "bonds_angstrom": {"Al161": 1.686}}, {"atom": "H272", "bonds_angstrom": {"O144": 0.992}}, {"atom": "Al161", "bonds_angstrom": {"H271": 1.686, "O221": 1.754, "O256": 1.758, "O125": 1.815}, "bond_angles_degrees": [99.0, 107.9, 109.7, 110.7, 110.8, 117.9]}, {"atom": "Al153", "bonds_angstrom": {"O201": 1.745, "O121": 1.754, "O255": 1.796, "O132": 1.954}, "bond_angles_degrees": [91.0, 93.5, 104.7, 107.2, 125.6, 136.8]}, {"atom": "Al181", "bonds_angstrom": {"O210": 1.833, "O211": 1.857, "O250": 1.869, "O240": 1.928, "O233": 2.144}}, {"atom": "O144", "bonds_angstrom": {"H272": 0.992, "Ga56": 1.943, "Ga60": 1.965, "Ga46": 2.079}, "bond_angles_degrees": [96.8, 99.8, 102.6, 109.9, 119.8, 122.0]}], "end": [{"atom": "H271", "bonds_angstrom": {"H272": 0.756}}, {"atom": "H272", "bonds_angstrom": {"H271": 0.756}}, {"atom": "Al161", "bonds_angstrom": {"O221": 1.725, "O125": 1.772, "O256": 1.785, "O136": 2.038}, "bond_angles_degrees": [85.9, 93.7, 107.6, 108.0, 127.1, 135.2]}, {"atom": "Al153", "bonds_angstrom": {"O201": 1.751, "O121": 1.753, "O255": 1.799, "O132": 1.946}, "bond_angles_degrees": [91.0, 93.6, 102.6, 107.6, 125.4, 138.8]}, {"atom": "Al181", "bonds_angstrom": {"O210": 1.798, "O211": 1.855, "O250": 1.887, "O240": 1.902, "O233": 2.082}}, {"atom": "O144", "bonds_angstrom": {"Ga56": 1.835, "Ga60": 1.841, "Ga46": 1.909}, "bond_angles_degrees": [111.1, 121.1, 123.8]}]}, "near_atoms_in_HSE06_angstrom": {"start": {"H272": [0.14, -0.37, -0.34], "H271": [-0.24, 0.47, 0.86], "O144": [0.56, -0.84, -1.1], "Al161": [0.06, 2.07, 0.42], "O125": [0.04, 1.88, -1.39], "Al181": [0.64, -0.83, 2.21], "Ga60": [2.46, -0.51, -0.69], "O240": [2.22, -0.65, 1.11], "Ga46": [-0.43, 0.19, -2.61], "O121": [-2.14, -0.19, -1.5], "Ga56": [0.12, -2.7, -0.75], "O233": [-0.01, -2.51, 1.05], "O211": [-1.12, -1.07, 2.73], "O256": [1.68, 2.49, 0.98], "Al153": [-3.19, -0.09, -0.11], "O250": [1.4, 0.65, 3.07], "O255": [-2.96, -1.65, 0.75], "O221": [-1.12, 3.14, 1.15], "O106": [1.2, 0.68, -3.44], "O103": [-0.97, -1.43, -3.47], "O201": [-3.6, 1.1, 1.1], "O210": [1.59, -2.17, 3.02], "O231": [-2.16, 1.75, 3.22], "Al154": [3.34, -1.86, 1.9], "Ga53": [-3.32, 1.05, -2.63], "Al182": [2.04, 4.15, 0.48], "O126": [2.18, 4.01, -1.34], "O136": [-0.55, 4.66, -1.47], "O132": [-4.72, 0.36, -1.24], "Al171": [-4.52, -2.41, 0.42], "O129": [-4.37, -2.36, -1.42], "Al196": [-5.12, 0.38, 2.07]}, "top, those over 0.1 Å from the start": {"H272": [0.0, 0.0, 0.0], "H271": [-0.31, 0.44, 0.71], "Al161": [0.07, 2.2, 0.31], "Ga56": [0.12, -2.59, -0.77]}, "end, those over 0.1 Å from the start": {"H272": [-0.34, 0.41, 0.45], "H271": [-0.6, 0.67, 1.11], "O144": [0.58, -0.88, -1.2], "Al161": [-0.01, 2.88, 0.0], "Ga60": [2.32, -0.51, -0.73], "Ga46": [-0.39, 0.1, -2.53], "Ga56": [0.13, -2.6, -0.78], "O256": [1.53, 2.62, 0.86], "O221": [-1.2, 3.3, 1.17], "Al182": [2.15, 4.22, 0.52], "O136": [-0.48, 4.43, -1.24]}}, "other_routes_in_r²SCAN": ["Its top lies 0.17 eV over the given one's."], "run_times": ["r²SCAN relaxation in our DFT code (270 atoms): 60 s on 16 vCPUs (AMD EPYC).", "r²SCAN single point with a search for lower states in our DFT code, 4 runs (270 to 271 atoms): 108 to 139 s each on 16 vCPUs (AMD EPYC, Intel Xeon).", "sketches of the reaction's routes from a model of springs: 4 s on 2 vCPUs (AMD EPYC).", "searches for saddles and their ends with a learned potential, and not DFT (271 atoms): 46 s on one shared H100.", "r²SCAN single point in our DFT code, 4 runs (271 atoms): 41 to 76 s each on 16 vCPUs (AMD EPYC, Intel Xeon).", "r²SCAN relaxation of a reaction's end in our DFT code, 8 runs (271 atoms): 78 to 175 s each on 16 vCPUs (AMD EPYC, Intel Xeon).", "r²SCAN elastic band in our DFT code, 2 runs (271 atoms): 568 to 666 s each on 16 vCPUs (AMD EPYC, Intel Xeon).", "HSE06 relaxation in our DFT code (270 atoms): 278 s on 16 vCPUs (AMD EPYC).", "HSE06 single point with a search for lower states in our DFT code, 4 runs (270 to 271 atoms): 558 to 1,713 s each on 32 vCPUs (AMD EPYC, Intel Xeon).", "HSE06 relaxation of a reaction's end in our DFT code, 2 runs (271 atoms): 353 to 845 s each on 16 vCPUs (AMD EPYC, Intel Xeon).", "HSE06 elastic band in our DFT code (271 atoms): 5,239 s on 32 vCPUs (AMD EPYC 9755).", "HISS single point with a search for lower states in our DFT code, 4 runs (270 to 271 atoms): 734 to 1,223 s each on 32 vCPUs (AMD EPYC, Intel Xeon).", "r²SCAN displacements of hydrogen in our DFT code, 3 runs (271 atoms): 642 to 995 s each on 16 vCPUs (Intel Xeon)."]}